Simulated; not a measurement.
{"film": "amorphous In–Ga–Zn oxide (In:Ga:Zn = 3:1:2)", "defect": "one added H", "method": "Plane-wave PAW DFT in VASP 6.6.1, with the potentials In_d, Ga_d_GW, Zn, O and H, at 450 eV, in a periodic amorphous cell of about 72 metal atoms, made self-consistent at the one k-point (¼, ¼, ¼). Each run begins with a rough one in PBEsol, which in a charged cell gives a BRMIX warning, as it starts from neutral atoms. Every run is a single point at a structure that r²SCAN relaxed in our DFT code, in a cell that a learned potential had quenched. A defect's structure is a minimum from a search about one site. It needn't be the lowest there, nor its charge the stable one. The cell has one defect for about 100 O, and a uniform background cancels any charge. Its O are matched to the perfect film's by the least movement, which also names any vacant site, and a distance from the defect is from the nearest of that site and its H. r²SCAN and LAK are meta-GGAs, and HSE06 is a screened hybrid. A quadrupole coupling, as NMR sees it, is C_Q = eQV_zz/h, where V_zz is the largest principal value in size of the electric field gradient at the nucleus, with the atoms at rest and no spin. η is that tensor's asymmetry, from 0 to 1, and near 1 the sign of C_Q means little. Q is 2.85783 for ²H, −25.58 for ¹⁷O, 772 for ¹¹⁵In, 107 for ⁷¹Ga and 122 for ⁶⁷Zn, in mb (Pyykkö, Mol. Phys. 116, 1328, 2018), the last good to 8%. The cores are frozen, so their polarisation is left out. The atoms described are any H, any hydroxyl's O, the nearest metal to any H on metal and, where electrons are trapped, the nearby metal or pair of metals whose spheres gain most s electrons in r²SCAN. Beside an H, those must also match the metals that hold the electrons in our DFT code. If that leaves no O or no metal, the most changed one is added, which is that within 4 Å whose 1s level the defect moves most, up or down. In, Ga and Zn count as bonded to O within 2.65, 2.35 and 2.5 Å, and to H within 2.45, 2.2 and 2.25, and H to O within 1.3.", "film's_making": "The film is modelled by 7 cubic, periodic and stoichiometric cells of 168 atoms, with no surface and no hydrogen of their own. A learned potential cooled each from a melt, at 10 K/ps from 1,900 to 700 K, at no pressure. 1 more of this film's cells was dropped for beginning to crystallise. r²SCAN relaxed the cells to zero pressure, though a cube keeps a shear stress of about 1 GPa, and aged them: it put a vacancy (neutral, and +2) or a proton at each O, or a hydride beside each metal atom, relaxed, undid that and relaxed again, and kept any form that was over 0.04 eV lower with no O–O or metal–metal bond. A wider search can still find lower ones. A sputtered or ALD film isn't made so, and its structure may differ.", "known_errors": "Against PySCF's r²SCAN with all electrons in 11 small molecules, the gradients at In, Ga and Zn were on average 10 to 12% too small with the usual potentials, and 2 to 4% with semicore ones, which free the next s and p shells. With either they were about 4% too small at O, and 3% too large at H. In four cells of amorphous InGaZnO₄, semicore potentials raised In's by 10%, Ga's by 9% and Zn's by 4%. No value here is corrected for that. In five defects' cells with the usual potentials, a cutoff of 600 eV or four k-points moved an element's in r²SCAN by under 1% on average. No larger cell was tried, and no second code has repeated a film.", "lab_check": "Against seven measured couplings of Zn, Ga and O in crystalline oxides and hydroxides, r²SCAN's median miss was 20%, which misses our bar of 15%, LAK's 20% and HSE06's 18%. r²SCAN's were 20 to 26% too small at three Ga, 43% at the one Zn, and up to 17% too large at three O. With semicore potentials, which we tried afterwards, its median miss was 18%. We found none at In or H, or in a film.", "series": "Quadrupole couplings: added H atoms in amorphous In–Ga–Zn oxide (In:Ga:Zn = 3:1:2)", "cell": {"name": "cell 6, site 148", "atoms_with_no_defect": "In36 Ga12 Zn24 O96", "side_Å": 12.86, "film's_density_g/cm³": 6.19}, "charge": "−1", "hydrogen_is": "a hydroxyl", "atoms_within_4_Å_of_the_defect_or_described_below,_by_their_numbers_in_this_cell,_xyz_in_Å": "H 168: 0.00 0.00 0.00; O 101: -0.62 0.66 -0.35; O 139: 1.07 -1.25 0.84; Ga 43: -1.42 0.13 -1.98; Ga 40: 2.38 0.29 0.53; O 141: 1.38 1.73 1.36; In 14: -0.71 -2.51 0.14; In 11: -0.65 2.31 1.22; O 154: -1.36 -1.82 -1.76; O 133: 2.52 0.54 -1.37; Zn 58: -2.42 -0.22 2.01; O 148: -0.83 -0.01 3.10; O 82: -2.69 -1.62 0.75; O 83: -2.60 1.70 1.58; In 10: 0.59 -1.49 3.10; O 74: -0.27 -0.20 -3.49; Zn 61: 1.53 0.46 -3.25; O 124: -1.73 1.88 -2.68; O 98: -0.40 3.66 -0.46; O 111: 0.74 -3.49 -1.32; O 91: -3.30 -0.03 -1.90; O 135: -0.38 -3.23 2.09; O 163: 1.17 2.47 -2.82; Ga 36: -0.46 3.17 -2.30; In 17: 2.89 -2.49 1.05; In 23: 0.22 -2.39 -3.15", "about_this_form": ["A wider search in r²SCAN has since found a lower form at this site and charge.", "In r²SCAN this form's highest filled level lies over the conduction edge or within 0.3 eV of it, so in a larger cell the band may take its electrons.", "Its H is bonded as at charge +1, and metals nearby trap the two further electrons. Except in Ga-rich films with no In, such forms nearly always lie over their site's form at +1 in HSE06, even with the Fermi level at the conduction edge."], "nuclei": [{"nucleus": "²H of atom 168", "is": "a hydroxyl's H", "neighbours_(and_how_many_O_each_metal_has)": "nearest O at 0.973 and 1.85 Å; its O has Ga at 1.89 Å (5 O), In at 2.27 Å (5 O)", "C_Q_MHz": {"r²SCAN": 0.262, "LAK": 0.261, "HSE06": 0.262}, "η": {"r²SCAN": 0.09, "LAK": 0.09, "HSE06": 0.09}}, {"nucleus": "¹⁷O of atom 101", "is": "a hydroxyl's O", "neighbours_(and_how_many_O_each_metal_has)": "Ga at 1.89 Å (5 O), In at 2.27 Å (5 O); H at 0.973 Å", "from_the_defect_Å": 0.97, "in_the_perfect_film": "Ga at 1.84 Å (4 O), Ga at 1.87 Å (5 O), In at 2.34 Å (5 O)", "moved_from_there_Å": 0.14, "in_the_perfect_film_in_r²SCAN": {"C_Q_MHz": 4.42, "η": 0.61}, "C_Q_MHz": {"r²SCAN": 6.95, "LAK": 6.77, "HSE06": 7.13}, "η": {"r²SCAN": 0.73, "LAK": 0.84, "HSE06": 0.69}}, {"nucleus": "⁷¹Ga of atom 40", "is": "a metal with a share of the trapped electrons", "neighbours": "O at 1.92, 1.94 and 2.05 Å; nearest metal In at 2.87 Å", "from_the_defect_Å": 2.45, "in_the_perfect_film": "O at 1.84, 1.84, 1.85 and 1.87 Å; nearest metal In at 3.05 Å", "moved_from_there_Å": 1.19, "s_electrons_gained_in_r²SCAN": 0.19, "in_the_perfect_film_in_r²SCAN": {"C_Q_MHz": 8.6, "η": 0.85}, "C_Q_MHz": {"r²SCAN": 14.2, "LAK": 14.9, "HSE06": 14.9}, "η": {"r²SCAN": 0.14, "LAK": 0.17, "HSE06": 0.11}}], "other_atoms_within_4_Å": {"columns": "the atom (and its neighbours), its distance from the defect in Å, C_Q in MHz in the perfect film in r²SCAN, the same here in r²SCAN, LAK and HSE06, and η here in r²SCAN", "rows": ["O 139 (In3Ga) 1.85 2.96 2.47 2.26 2.47 0.70", "Ga 43 (5 O) 2.44 5.5 8.9 9.0 9.0 0.25", "O 141 (InGa2) 2.60 5.17 5.78 5.39 5.98 0.32", "In 14 (6 O) 2.61 -275 -221 -219 -229 0.72", "In 11 (5 O) 2.69 -215 205 201 216 0.93", "O 154 (In3Ga) 2.87 -1.40 -1.14 -1.12 -1.15 0.45", "O 133 (InGaZn2) 2.91 3.97 -3.39 -3.19 3.51 0.99", "Zn 58 (4 O) 3.16 -15.3 -16.1 -16.3 -16.9 0.87", "O 148 (InZn2) 3.20 2.96 2.42 2.19 2.57 0.58", "O 82 (InGaZn) 3.23 5.26 5.22 4.88 5.42 0.76", "O 83 (InGaZn2) 3.49 3.57 -3.49 -3.26 -3.69 0.95", "In 10 (6 O) 3.50 -290 -287 -285 -302 0.13", "O 74 (InGaZn2) 3.51 1.57 1.70 1.63 1.77 0.07", "Zn 61 (5 O) 3.62 14.2 8.9 8.9 9.0 0.38", "O 124 (InGa2Zn) 3.70 -2.69 -2.79 -2.58 -2.97 0.80", "O 98 (InGaZn2) 3.71 -2.19 -2.10 -1.97 -2.25 0.22", "O 111 (In3Zn) 3.80 -1.97 -2.12 -1.99 -2.18 0.65", "O 91 (In2Ga) 3.81 4.06 4.10 3.71 4.36 0.61", "O 135 (In3Zn) 3.87 2.13 1.83 1.63 2.01 0.32", "O 163 (InGaZn2) 3.93 -4.57 -4.50 -4.31 -4.69 0.33", "Ga 36 (4 O) 3.94 -16.0 -15.7 -15.8 -16.5 0.52", "In 17 (5 O) 3.95 -115 -84 -82 -86 0.65", "In 23 (6 O) 3.96 185 164 162 172 0.90"]}, "run_times": ["r²SCAN ground state, with core levels and field gradients, in VASP, 2 runs (168 to 169 atoms): 638 to 914 s each on 16 vCPUs (AMD EPYC, Intel Xeon).", "LAK ground state, with core levels and field gradients, in VASP (169 atoms): 746 s on 16 vCPUs (AMD EPYC).", "HSE06 ground state, with core levels and field gradients, in VASP (169 atoms): 2,366 s on 16 vCPUs (AMD EPYC)."]}